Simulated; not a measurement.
{"formula": "Si2(CN2)N2", "space_group": "Aea2", "property": "point defect", "of": {"defect": "S on N's site", "site": ["N", "8b", 0.0286, 0.0856, 0.0551]}, "method": {"name": "r²SCAN supercell at one k-point, searched from several starting structures in PBEsol, corrected for its size, and set against HSE06's band edges, with the energies of the states that are stable or nearly so from a larger supercell of 168 atoms", "program": "VASP 6.6.1, with our DFT code for the band edges and the permittivity, and pydefect 0.10.1 for the correction", "known_error": "Twenty donors' levels were 0.15 eV from measured ones on average, but the seven deeper than 0.1 eV were 0.4 off and the worst 1.4; formation energies were 0.5 eV off for Schottky and Frenkel pairs, nearly all in halides, and a like calculation of neutral oxygen vacancies was 0.8 eV off; those tests had no larger supercell."}, "notes": ["Only the nearest neighbours are listed, so longer bonds may be left out. An element's sites are numbered in the order in which the structure lists them. HSE06 often makes so wide a gap too narrow, by a few tenths of an eV or, in the widest, by over 2 eV, so levels may lie further from one edge or both than is given, and one just inside the true gap may be missed. The edges' error also passes into the formation energies of charged states, and of those with a shallow or localised carrier.", "The remaining notes are on the crystal's structure and ground state.", "The gap in r²SCAN is typically 20 to 30% too narrow, by our tests."], "caution": "Some of these results are doubtful; see the notes after them.", "values": {"host_band_gap_eV": 5.77, "stable_charges": [1, 0, -1], "transition_levels": [{"charges": "+1/0", "above_valence_band_eV": 2.62, "below_conduction_band_eV": 3.15}, {"charges": "0/-1", "above_valence_band_eV": 3.7, "below_conduction_band_eV": 2.07}], "formation_energy_with_fermi_level_at_valence_band_top_eV": {"+1": -0.17, "0": 2.45, "-1": 6.15}, "formation_energy_with_fermi_level_in_mid_gap_eV": 2.45, "growth_for_these_energies": {"chemical_potentials_from_elements_at_0_K_eV": {"S": 0.0, "N": 0.0}, "in_equilibrium_with": ["the phases into which the crystal would decompose, in its place", "elemental C", "elemental S", "solid Si₃N₄ from the Materials Project"]}, "unpaired_electrons": {"+1": 0, "0": 1, "-1": 0}, "capture_of_a_carrier": {"charge_before": 1, "captures": "electron", "zero_phonon_line_eV": 3.15, "relaxation_energy_eV": 1.41, "mean_phonon_energy_meV": 102, "huang_rhys_factor": 13.9, "classical_barrier_to_nonradiative_capture_eV": 0.54, "emission_peak_if_radiative_eV": 1.74, "emission_width_at_300_K_eV": 0.91}}, "structure": {"cell": {"a": 5.469, "b": 13.925, "c": 4.85}, "sites": [["Si", "8b", 0.0971, 0.2023, 0], ["C", "4a", 0, 0, 0.0489], ["N", "8b", 0.0286, 0.0856, 0.0551], ["N", "8b", 0.1257, 0.2281, 0.6543]], "relaxed_in": "r²SCAN", "starting_structure": "a calculated one from the Materials Project"}, "ground_state": {"method": "r²SCAN", "program": "our DFT code", "energy_above_hull_meV_per_atom": 85, "magnetic_order": "none"}, "notes_on_the_results": {"notes": ["Charges from +1 to −1 were calculated, in a supercell of 84 atoms whose images lie 10.9 Å apart. There, at one mean-value k-point, away from Γ, VASP relaxed 30 defect structures with PBEsol, and then, with r²SCAN, the best at each charge that the defect held. A relaxation stops, often at its first step in the second functional, once it is predicted to gain under 4 meV more in the first or 8 meV in the second, and that gain is counted. One that runs out of steps may have up to 50 meV left. The size correction (after Kumagai and Oba) uses a static permittivity of 4.9 to 8.8 by axis. Each of two sites of N had its own search through the charges. The numbers here are for the site N1, on which the defect costs least in r²SCAN, to within 0.05 eV, at a charge of 0.", "Aligned by the mean electrostatic potential, HSE06's valence-band top lies 0.60 eV below r²SCAN's, and its conduction-band bottom 0.24 eV above r²SCAN's, whose gap is 4.93 eV with the supercell's settings. Unless it is said below, a deep level stays put while those edges move, so its depth changes by that edge's shift.", "With r²SCAN, VASP also relaxed the states that are stable or nearly so in a larger supercell, of 168 atoms whose images lie 13.9 Å apart, and corrected them likewise. That changed their energies by +0.02 eV at +1, 0.00 eV at 0 and −0.02 eV at −1. The results include those changes, while the structures, the relaxation that follows a capture and any other state's energy are the first cell's. Counting from the valence-band top, the first cell alone gave (+1/0) at 2.64 eV; (0/−1) at 3.72 eV.", "At a charge of +1, it has 1 C at 1.60 Å and 1 Si at 2.27 Å, where N had 1 C at 1.20 Å and 1 Si at 1.69 Å, and lies 0.9 Å off the site. At a charge of 0, with one unpaired electron and 90% of the atoms' spin on one C, one N and one S, it has 1 C at 1.72 Å and 1 Si at 2.14 Å, where N had 1 C at 1.20 Å and 1 Si at 1.69 Å, and lies 0.7 Å off the site. At a charge of −1, it has 1 Si at 2.00 Å, where N had 1 C at 1.20 Å and 1 Si at 1.69 Å, and lies 0.8 Å off the site, and one C atom has moved 1.3 Å away from the defect's site.", "By these energies the crystal can't form from N₂ at 1000 K and 1 bar (−1.03 eV for N), so, of the growths that its competing phases allow, the one that needs the least of that gas is taken, whether or not it is the best. These energies put the crystal 82 meV per atom above its competing phases of other formulas, so it is taken as level with them, which narrows the chemical potentials' range or fixes them.", "At a charge of +1 the defect can capture an electron from the conduction-band bottom, which frees 3.15 eV. The atoms then move, by 3.1 amu^½ Å in mass-weighted distance, and give 1.41 eV to phonons, so the emission peaks at 1.74 eV. Of that relaxation, 0.25 eV is the correction for the cell's size, mostly for the ions' polarisation beyond it. The motion and its forces are only those within the cell. By the forces that set off that motion, the phonons' mean energy is 102 meV, and so the Huang–Rhys factor is 14. That makes the band 0.89 eV wide at half its height in the cold, and 0.91 eV at 300 K. The two states' parabolas cross 0.54 eV up, which is the classical barrier to capture without light. Any error in HSE06's gap passes into these energies. Stiff modes rule the phonons' mean energy, so the Huang–Rhys factor is a lower bound. The electron is taken from its band's edge, though by this method it first traps itself in this crystal, by 1.38 eV, which would lower the zero-phonon line by as much. In our tests in GaN, this method's emission peaks were 0.15 to 0.9 eV too low.", "The levels on the other site are only for information, and are from r²SCAN's energies in the first supercell, counted from HSE06's valence-band top. On N2 it costs 0.62 eV more in mid-gap, and has (+1/−1) at 3.66 eV; (−1/−2) at 5.42 eV; (−2/−3) at 5.61 eV.", "With the Fermi level less than 0.17 eV above the valence-band top its energy is below zero, so it would form until it had pushed the Fermi level back. No growth is in equilibrium with so unstable a crystal. Its own atoms' chemical potentials are on average 0.08 eV higher than those that are used, and one element's may be several times that, which would shift the formation energies, but not the levels."]}, "run_times": {"this_property": ["Our DFT code, r²SCAN single point (14 atoms, 75 k-points): 8 s on 4 vCPUs (AMD EPYC).", "Our DFT code, HSE06 single point with band energies (14 atoms, 36 k-points, bands at 5 k-points): 26 s on 16 vCPUs (AMD EPYC).", "Our DFT code, r²SCAN single point with band energies (14 atoms, 144 k-points, bands at 4 k-points): 12 s on 4 vCPUs (AMD EPYC).", "Our DFT code, r²SCAN DFPT Γ-point phonons, permittivity and Born charges with their ground state (14 atoms, 75 k-points, 75-point k-mesh for the density and further k-points of its own for the field's response): 12 s on 16 vCPUs (AMD EPYC).", "pydefect, finite-size charge corrections, 34 runs: 1 to 3 s each on 4 vCPUs, summing to 72 s.", "Its runs, timed or not, include those on the perfect crystal, and any on an element, but not those behind its hull of competing phases."]}}